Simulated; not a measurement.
{"formula": "C21H18O7", "space_group": "P1", "property": "spin–orbit splittings at the band edges", "method": {"name": "r²SCAN with spin–orbit coupling", "program": "dft", "known_error": "In our tests on 11 semiconductors with no atom heavier than tellurium, r²SCAN's split-off energies were typically 5% under the measured ones (in Carrier and Wei, arXiv:cond-mat/0403409), while its gaps are usually too narrow, and its spin splittings have had only one test against measurement (Sakano et al., arXiv:1205.3005)."}, "notes": ["The bands, and so the gap, were made self-consistent with spin–orbit coupling, with no atom moved.", "Coordinates of k are in the reciprocal axes of the conventional cell."], "caution": "The crystal's structure or ground state is in some doubt; see the notes after the results.", "values": {"r²SCAN_gap_without_the_coupling_eV": 1.91, "r²SCAN_gap_with_the_coupling_eV": 1.91, "valence_top_at": "zone-boundary point k = (0, 0.5, 0)", "conduction_bottom_at": "zone-boundary point k = (0, 0, 0.5)", "valence_spin_splitting_meV": 0, "valence_spin_splitting_coefficient_α_eV_Å": "under 0.05", "conduction_spin_splitting_meV": 0, "conduction_spin_splitting_coefficient_α_eV_Å": "under 0.05"}, "structure": {"cell": {"a": 3.753, "b": 8.085, "c": 14.442, "alpha": 72.1, "beta": 85.26, "gamma": 84.18}, "sites": [["C", "1a", 0, 0, 0], ["C", "1a", 0.0504, 0.2601, 0.4508], ["C", "1a", 0.0446, 0.9755, 0.2118], ["C", "1a", 0.066, 0.9811, 0.3061], ["C", "1a", 0.1088, 0.1259, 0.0326], ["C", "1a", 0.1384, 0.1188, 0.1327], ["C", "1a", 0.1858, 0.1278, 0.3239], ["C", "1a", 0.2562, 0.265, 0.1499], ["C", "1a", 0.2799, 0.27, 0.2446], ["C", "1a", 0.3698, 0.5703, 0.6574], ["C", "1a", 0.3957, 0.7394, 0.5942], ["C", "1a", 0.472, 0.5254, 0.7525], ["C", "1a", 0.5249, 0.8644, 0.6267], ["C", "1a", 0.507, 0.5475, 0.1858], ["C", "1a", 0.6027, 0.6521, 0.7843], ["C", "1a", 0.6289, 0.8224, 0.7227], ["C", "1a", 0.7602, 0.9463, 0.7618], ["C", "1a", 0.8492, 0.7151, 0.9171], ["C", "1a", 0.8516, 0.8962, 0.8596], ["C", "1a", 0.8482, 0.7019, 0.3757], ["C", "1a", 0.964, 0.0295, 0.8972], ["H", "1a", 0.0451, 0.6367, 0.3356], ["H", "1a", -0.0404, 0.2028, 0.5266], ["H", "1a", 0.1769, 0.2471, 0.9785], ["H", "1a", 0.2651, 0.4718, 0.6326], ["H", "1a", 0.3075, 0.7755, 0.5207], ["H", "1a", 0.3257, 0.3744, 0.0881], ["H", "1a", 0.2881, 0.6084, 0.1382], ["H", "1a", 0.4503, 0.3954, 0.8023], ["H", "1a", 0.5458, 0.9956, 0.5785], ["H", "1a", 0.5979, 0.6416, 0.2167], ["H", "1a", 0.5979, 0.7356, 0.3381], ["H", "1a", 0.7258, 0.5019, 0.1432], ["H", "1a", 0.8232, 0.3231, 0.4069], ["H", "1a", 0.798, 0.6155, 0.4491], ["H", "1a", 0.8988, 0.1661, 0.7514], ["H", "1a", 0.9325, 0.8751, 0.0487], ["H", "1a", 1.2421, 0.3557, 0.4458], ["H", "1a", 0.9441, 0.8644, 0.1989], ["O", "1a", -0.0229, 0.8523, 0.3879], ["O", "1a", 0.2178, 0.119, 0.418], ["O", "1a", 0.3917, 0.4072, 0.2669], ["O", "1a", 0.7086, 0.6022, 0.8773], ["O", "1a", 0.7899, 0.105, 0.705], ["O", "1a", 0.9669, 0.6481, 0.9971], ["O", "1a", 1.0145, 0.1782, 0.8367]], "relaxed_in": "r²SCAN+rVV10", "starting_structure": "a measured one from the Crystallography Open Database"}, "ground_state": {"method": "r²SCAN+rVV10", "program": "dft", "energy_above_hull_meV_per_atom": 251, "magnetic_order": "none"}, "notes_on_the_results": {"notes": ["Without the coupling, neither edge is a threefold level that lies clear of the other bands, so no split-off energy is given.", "Spins at the valence edge: the band's two branches lie within 1 meV of each other. Near the zone-boundary point k = (0, 0.5, 0) they have no splitting that is linear in k, or one with a coefficient under 0.05 eV Å.", "Spins at the conduction edge: the band's two branches lie within 1 meV of each other. Near the zone-boundary point k = (0, 0, 0.5) they have no splitting that is linear in k, or one with a coefficient under 0.05 eV Å.", "The remaining notes are on the crystal's structure and ground state.", "Its volume ends 10% smaller and its cell's a ends 9% shorter than in the measured structure from which it began. The calculation leaves out thermal and zero-point expansion.", "In our tests on crystals of molecules, so narrow a gap in r²SCAN+rVV10 was typically 25 to 40% narrower than HSE06's, which may itself be too narrow."]}, "run_times": {"this_property": ["r²SCAN single point, 2 runs (46 atoms): 9 s (30 k-points) and 80 s (112 k-points) on 16 vCPUs.", "r²SCAN single point with band energies, 2 runs (46 atoms, 30 k-points): 18 s (bands at 45 k-points) and 36 s (bands at 139 k-points) on 16 vCPUs.", "r²SCAN+SOC single point with band energies (46 atoms, 30 k-points, with a search for the band edges over many further k-points): 1.8 min on 16 vCPUs (AMD EPYC).", "Together these used 66 vCPU-minutes."]}}